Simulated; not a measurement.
{"fragment": "SiHI2", "formula": "SiHI2", "covered_by": "Cl*, 10 in the cell, or 8.1 a nm²", "face": "tetragonal MoSi₂(112)", "about": "Part of a network of reactions for the thermal atomic layer deposition of MoSi2 on itself. The slab was cut from the crystal at rev-vdW-DF2's lattice (a = 3.215, c = 7.867 Å), and is 8.3 Å thick, with its lowest 57% of atoms held and Si outermost. In rev-vdW-DF2 it had the lowest surface energy of 19 endings of 9 low-index faces that aren't polar, each in its smallest cell, at chemical potentials midway between those of the film's equilibria with its two neighbouring solids. In rev-vdW-DF2's tests of this slab with Cl, CO and an adatom, a finer k-mesh than the energies' moved an energy of adsorption by up to 0.02 eV (1.8%), a wider cell (where the site was the same) by 0.03 eV (2.3%), and more held layers by 0.09 eV (7.4%), where the percentages are of those energies' mean size. Its outer atoms shift off their symmetric places, in patterns that lie within 0.02 eV a cell of one another. The film is taken to be this form of the crystal, though it may grow in another, or be amorphous.", "method": "Plane-wave PAW DFT in our DFT code. rev-vdW-DF2 made the structures and vibrations, from starts that learned potentials proposed, and r²SCAN+rVV10, optB88-vdW and RPBE are single points on those structures. optB88-vdW is close kin to rev-vdW-DF2, so their agreement shows little. RPBE has no dispersion, so it binds large fragments too weakly, to the slab and to each other. A star marks what is adsorbed. Energies are electronic, with no zero-point energy unless they say so. PET-MAD ran with D3 dispersion. The slab is Mo24Si60, with its lowest 48 atoms held, in a cell of 1.24 nm² by 25 Å, with a dipole correction. Its k-mesh is 2×2 shifted for structures and 3×3 for energies, which are extrapolated from a Gaussian smearing of 0.2 eV. Each energy had a search for lower electronic states. rev-vdW-DF2's also tested for a magnet, and the other methods have spin only where it found one. In a bond or a structure the slab's atoms are marked (s) and the layer's (l), and z is from the slab's highest atom under the layer alone. Atoms count as bonded within 1.22 times the sum of their covalent radii plus 0.1 Å, and hollows of different stacking aren't told apart. Wavenumbers are with the slab held still, so by the reduced mass the stretch of a bond to one of its atoms is too low, by up to about half where that atom is much the lighter. The layer is held still too, so the stretch of a heavy atom's bond to one of its light atoms can be several times too low. The layer's copies are spectators, and whatever the equation names is added to them. Every structure has that same count, which stay whole on the slab but are arranged anew, and its energy is taken against the layer alone, as its own search arranged it, which needn't be the lowest way. What is added can squeeze the spectators into the rest of a small cell, which can cost more than on a wide face at this coverage. Only a metal atom that is added, bare or in a complex, may bond to spectators, and not if one of its ligands is their like. Any other bond to one counts as another species, and so as another step. Whether such a layer would form, or last at a process's temperature, isn't tested here.", "the_layer_alone_in_rev-vdW-DF2": {"copies_by_their_bonds": {"Cl to 1 Si": 7, "Cl to 1 Mo and 1 Si": 3}, "it_rebuilds_the_face": "It moves atoms of the slab by up to about 1.3 Å."}, "known_errors": ["Against 9 binding energies of H, O and small molecules on Ru, Rh and Ir, derived from measurements, the mean absolute error was 0.33 eV (29% of the mean size) in rev-vdW-DF2, 0.49 (43%) in r²SCAN+rVV10, 0.33 (29%) in optB88-vdW and 0.29 (25%) in RPBE. In rev-vdW-DF2, all of them were too strong. RPBE's error is mostly that of NH₃ and two alkanes, which it binds too weakly or not at all. In rev-vdW-DF2, 7 differences between them of over 0.2 eV (0.61 on average) were 25% off, and 100% had the right sign. So rev-vdW-DF2 missed our pass mark (0.2 eV and 25%, with differences under 50% off and 85% right in sign). Trends between faces are barely tested. No measured case had a halogen, a precursor or a large ligand, or was on Mo or a compound.", "That check is of clean faces. Among spectators only two values were checked, water's binding among O on Ru and CO's barrier to burning among O on Rh (with 0.44 of a layer, against the measured 0.5), and the mean absolute error was 0.18 eV (20% of the mean size) in rev-vdW-DF2, 0.33 (37%) in r²SCAN+rVV10, 0.18 (21%) in optB88-vdW and 0.27 (30%) in RPBE. These are too few for a pass.", "A lower arrangement may exist. A fragment that is no step's reactant has seldom had such a start.", "Of 161 random states and tops on covered faces, a search twice as long from another seed found one lower by over 0.1 eV for 29 (18%), by 1.12 eV at most, and only a higher one for 25. It found one for 1 of the 2 that had none.", "In 14 random cases with no spin in the narrower cells, VASP's r²SCAN+rVV10 gave the saddles' heights over their two ends within 0.008 eV of this program's on average (1.0% of their mean size), and 0.04 eV at worst."], "search": "The learned potential PET-MAD relaxed 124 starts, and then 64 changes to the lowest. Some were set aside, as it bonded to a spectator (16 starts); a spectator rose out of contact with the slab (11 starts); it broke up (5 starts); one of the slab's atoms left its site (5 starts). Another learned potential relaxed the lowest again. DFT relaxed 4 of the proposed structures.", "reaction": "2 HI(g) + SiH4(g) → SiHI2* + 2.5 H2(g)", "its_energy_eV": {"covered": {"r²SCAN+rVV10": -0.95, "optB88-vdW": -1.11, "RPBE": 0.54, "signs": "differ, but only by RPBE's"}, "clean": {"rev-vdW-DF2": -2.67, "r²SCAN+rVV10": -2.79, "optB88-vdW": -2.77, "RPBE": -1.76}}, "rise_from_the_clean_face_eV": {"r²SCAN+rVV10": 1.85, "optB88-vdW": 1.66, "RPBE": 2.3, "signs": "agree"}, "in_rev-vdW-DF2": {"bonded": "Si to 1 Si", "bonded_on_the_clean_face": "Si to 1 Si", "bonds_to_the_slab_Å": {"Si2–Si(s)": [2.4]}, "own_bonds_Å": {"I1–Si2": 2.46, "Si2–H3": 1.49, "Si2–I4": 2.47}, "bader_charge_e": 0.11, "bader_charges_e": {"I1": -0.41, "Si2": 1.54, "H3": -0.6, "I4": -0.42}, "work_function_eV": {"the_layer_alone": 5.7, "with_it": 5.6}, "wavenumbers_cm-1": "30 34 50 56 62 99 220 346 377 644 697 2141", "to_the_nearest_spectators_Å": ["H3–Cl(l) 3.01", "Si2–Cl(l) 3.31", "I1–Cl(l) 3.52"], "structure_Å": "I1 0.00 0.00 2.44; Si2 0.15 -2.36 1.76; H3 1.59 -2.73 1.68; I4 -0.78 -3.83 3.52; Si(s) -0.51 -2.39 -0.55; Cl(l) 4.10 -3.57 0.24; Cl(l) -0.49 -5.21 0.21; Cl(l) -0.53 3.32 1.39"}, "doubts": ["Some of these results are doubtful; see the notes after them."], "notes_on_the_results": {"doubts": ["SiHI2*, with the layer, moves an atom of the slab by about 1.76 Å, so it doesn't simply lie on the face as that was cut.", "In rev-vdW-DF2 1 of 5 starts of SiHI2* on the clean face didn't stay as they were. The lowest of those became SiHI* + I*, 0.23 eV below the given state, which may be short-lived."]}, "run_times": ["a search for a fragment's layers with the learned potential PET-MAD (102 atoms): 1,778 s on 16 vCPUs (AMD EPYC).", "anneals by molecular dynamics, and relaxations with a learned potential, and not DFT (94 atoms): 93 s on one shared H100.", "relaxations with a learned potential, and not DFT, 2 runs (94 to 98 atoms): 1 s each on one shared H100.", "rev-vdW-DF2 relaxation of a slab in our DFT code, 9 runs (94 to 98 atoms): 45 to 207 s each on 16 vCPUs (AMD EPYC, Intel Xeon).", "rev-vdW-DF2 single point on a slab in our DFT code, with a search for lower electronic states, 3 runs (94 to 98 atoms): 82 to 459 s each on 16 vCPUs (AMD EPYC, Intel Xeon).", "a search for a fragment's poses with the learned potential PET-MAD (88 atoms): 358 s on 16 vCPUs (AMD EPYC).", "a search for a fragment's poses among spectators with the learned potential PET-MAD (98 atoms): 680 s on 16 vCPUs (AMD EPYC).", "r²SCAN+rVV10 single point on a slab in our DFT code, with a search for lower electronic states, 2 runs (94 to 98 atoms): 91 to 133 s each on 16 vCPUs (AMD EPYC).", "optB88-vdW single point on a slab in our DFT code, with a search for lower electronic states, 2 runs (94 to 98 atoms): 32 to 33 s each on 16 vCPUs (AMD EPYC).", "RPBE single point on a slab in our DFT code, with a search for lower electronic states, 2 runs (94 to 98 atoms): 29 to 41 s each on 16 vCPUs (AMD EPYC, Intel Xeon).", "rev-vdW-DF2 force constants of an adsorbate by finite differences in our DFT code (98 atoms): 237 s on 16 vCPUs (AMD EPYC)."]}